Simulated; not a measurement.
{"formula": "Fe2C2N3H3F5", "space_group": "C2/c", "property": "altermagnetism and spin splitting", "method": {"name": "r²SCAN", "program": "The DFT code and BoltzTraP2 26.3.1", "known_error": "Its classing of a given order agreed with a second analysis for all 137 antiferromagnets in our tests, and r²SCAN overstated the largest splitting by 40% in the one metal that we set against photoemission (Yang et al., arXiv:2405.12575)."}, "notes": ["These values belong to the calculated collinear order, which may well not be the real one, and another order would have others.", "A mean splitting is over a k-mesh with points where symmetry allows no splitting, which in our tests made it typically 5% too low, and can hide most of a small one.", "The remaining notes are on the crystal's structure and ground state.", "Without a U, r²SCAN can turn an insulating oxide or halide with moments into a metal.", "r²SCAN can give a metal moments that are too large, or that the real one lacks, and can choose the wrong order."], "values": {"is_altermagnet": true, "largest_spin_moment_within_a_sphere_μB": 3.79, "wave_type": "d", "mean_splitting_in_the_top_1_eV_of_filled_states_eV": 0.088, "mean_splitting_in_the_bottom_1_eV_of_empty_states_eV": 0.027, "largest_splitting_in_those_filled_states_eV": 0.243, "largest_spin_polarisation_of_a_current_percent": 100, "is_clearly_below_other_sorts_of_order": false, "best_other_order_less_best_altermagnet_meV_per_magnetic_atom": 1.2}, "structure": {"cell": {"a": 11.699, "b": 9.462, "c": 7.479, "beta": 129.09}, "sites": [["Fe", "4a", 0, 0, 0], ["Fe", "4c", 0.25, 0.25, 0], ["C", "8f", 0.1177, 0.4552, 0.3818], ["N", "4e", 0, 0.3695, 0.25], ["N", "8f", 0.0755, 0.4122, 0.8345], ["H", "4e", 0, 0.2613, 0.25], ["H", "8f", 0.2294, 0.4193, 0.5071], ["F", "4e", 0, 0.076, 0.25], ["F", "8f", 0.1503, 0.139, 0.7091], ["F", "8f", 0.1522, 0.1386, 0.0878]], "relaxed_in": "r²SCAN", "starting_structure": "a measured one from the Crystallography Open Database"}, "ground_state": {"method": "r²SCAN", "program": "dft", "energy_above_hull_meV_per_atom": 98, "magnetic_order": "antiferromagnetic"}, "notes_on_the_results": {"notes": ["In the calculated order, spins are opposed in all of the Fe1–Fe1 pairs at 3.74 Å and in all of the Fe1–Fe2 pairs at 3.76 Å. An element's sites are numbered as they come in the structure. The real crystal's pattern can be another.", "It is an altermagnet, of d-wave type. No translation or inversion takes one spin's atoms to the other's, but a twofold rotation does. So the two spins' bands are split, with a sign that changes across two surfaces through Γ. Of the orders that were searched, the best that isn't an altermagnet lies within 4 meV per Fe of it, which is too close to rank. An order that alternates from cell to cell is no altermagnet. For each of the 5 distinct ways to double the cell, the one that is most like this order was also run, with no atom moved from this order's own relaxed structure. The lowest of those, which alternates across the (001) planes, lies within 4 meV per Fe of it, which is too close to rank. The energy that is given for the best other order counts the lowest of the doubled cells too.", "The splittings leave out spin–orbit coupling, and are between each band and the same band of the other spin at its k-point. The largest splitting found in the top 1 eV of the filled states is 0.24 eV, between −0.26 and −0.02 eV from the Fermi level, at the zone-boundary point k = (0.5, 0.5, −0.5). Bands are paired in order of energy, which understates a splitting where they cross. By BoltzTraP2, at 300 K and with one relaxation time for both spins, a current is polarised by up to 100%, one way along [1 1 2] and the other way along [1 −1 2]. Here k is in the reciprocal axes of the conventional cell.", "Its class and wave type belong to the distorted crystal, and can be others in space group Imma, with which the relaxation began.", "The remaining notes are on the crystal's structure and ground state.", "The crystal's relaxation began in space group Imma with 30 atoms in the primitive cell, and didn't keep that symmetry.", "The ground state's Fermi level lies about 0.3 eV above a gap of about 1.5 eV, with 2 electrons between them for every 30 atoms."]}, "run_times": {"this_property": ["BoltzTraP2, band interpolation and Boltzmann transport for one spin (30 atoms, 3 bands, 322 irreducible k-points): 3 s on 16 vCPUs (AMD EPYC).", "r²SCAN single point, 6 runs (spin-polarised): from 49 s (30 atoms, 144 k-points) to 3.9 min (60 atoms, 72 k-points) on 16 vCPUs (AMD EPYC), summing to 12 min.", "Together these used 3.1 vCPU-hours."]}}